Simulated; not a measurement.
{"formula": "BaGeOF4", "space_group": "Pbcm", "property": "point defect", "of": {"defect": "La on Ba's site"}, "method": {"name": "HSE06 supercell at one k-point, with the atoms held where r²SCAN left them after a search in PBEsol, and corrected for its size", "program": "VASP 6.6.1, with our DFT code for the band gap and the permittivities, and pydefect 0.10.1 for the correction"}, "notes": ["Charges from +1 to −1 were calculated, in a supercell of 112 atoms whose images lie 10.7 Å apart. There, at one mean-value k-point, away from Γ, VASP relaxed 13 defect structures with PBEsol, and then, with r²SCAN, the best at each charge that the defect held. A relaxation stops, often at its first step in the second functional, once it is predicted to gain under 4 meV more in the first or 8 meV in the second, and that gain is counted. One that runs out of steps may have up to 50 meV left. The size correction (after Kumagai and Oba) uses a static permittivity of 8.7 to 11.4 by axis.", "The remaining notes are on the crystal's structure and ground state.", "The gap of a halide in r²SCAN is typically 25 to 35% too narrow, by our tests."], "caution": "Some of these results are doubtful; see the notes after them.", "values": {"stable_charges": null, "transition_levels": null}, "structure": {"cell": {"a": 5.304, "b": 13.34, "c": 5.34}, "sites": [["Ba", "4d", 0.2362, 0.1008, 0.25], ["Ge", "4d", 0.1994, 0.8234, 0.25], ["O", "4c", 0.941, 0.25, 0], ["F", "4d", 0.0809, 0.4093, 0.25], ["F", "4d", 0.4902, 0.2689, 0.25], ["F", "8e", 0.321, 0.5837, 0.517]], "relaxed_in": "r²SCAN", "starting_structure": "a guess, made by putting other elements into another crystal's structure, and relaxing or resizing it with learned potentials"}, "ground_state": {"method": "r²SCAN", "program": "our DFT code", "energy_above_hull_meV_per_atom": 0, "magnetic_order": "none"}, "notes_on_the_results": {"notes": ["VASP then ran HSE06 on three of the defect's structures and on the perfect cell, with the atoms held. Those are the states that were stable in r²SCAN or might become so, with any other spin that lay lowest in PBEsol but that neither of the two could hold, and the hybrid hasn't tested any other charge. The valence-band top is the perfect cell's highest level, moved by r²SCAN's step from its k-point to the true top, and the gap of 6.3 eV is HSE06's by our DFT code.", "Its levels in HSE06 aren't settled, since not every run finished soundly.", "Counting from the valence-band top, the study from r²SCAN's energies, in the same gap, has (+1/0) at 4.05 eV; (0/−1) unsettled at 5.65 eV. That study's energy at a charge of 0 isn't plain r²SCAN's, whose self-interaction tends to spread a carrier. The trapped electron's energy is taken from its orbital, as calculated in the same structure without that carrier. Not all of that study's levels are settled.", "These further numbers aren't settled. By HSE06's own states, at +1 and −1, (+1/−1) lies 1.40 eV below the conduction-band bottom."], "on_the_method": {"known_error": "Twenty donors' levels were 0.13 eV from measured ones on average, but the eight deeper than 0.1 eV were 0.3 off and the worst 1.2."}}, "run_times": {"this_property": ["Our DFT code, r²SCAN single point (28 atoms, 36 k-points): 16 s on 4 vCPUs (AMD EPYC).", "Our DFT code, HSE06 single point with band energies (28 atoms, 18 k-points, bands at 2 k-points): 96 s on 16 vCPUs (Intel Xeon).", "Our DFT code, r²SCAN single point with band energies (28 atoms, 64 k-points, bands at 4 k-points): 31 s on 4 vCPUs (AMD EPYC).", "Our DFT code, r²SCAN DFPT Γ-point phonons, permittivity and Born charges with their ground state (28 atoms, 36 k-points, further k-points of its own for the field's response): 82 s on 16 vCPUs (Intel Xeon).", "pydefect, finite-size charge corrections, 22 runs: 2 to 3 s each on 4 vCPUs, summing to 54 s.", "Its runs, timed or not, include those on the perfect crystal, and the semilocal search for the defect's structures."]}}